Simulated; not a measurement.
{"formula": "Y3InN", "space_group": "Pm-3m", "property": "electric field gradients and quadrupole couplings", "method": {"name": "r²SCAN", "program": "dft", "known_error": "In our tests on 74 crystals, 83 quadrupole couplings of various elements lay typically 10% from the measured ones, and within 25% four times in five, though small ones can be far off."}, "notes": ["The gradients are for atoms at rest. Vzz is the tensor's principal value of largest size.", "Spin–orbit coupling is left out, which can move the gradients at and beside In. In our tests it moved some heavy elements' by next to nothing, and Bi's in Bi₂Se₃ by over half."], "structure": {"cell": {"a": 4.81}, "sites": [["Y", "3c", 0, 0.5, 0.5], ["In", "1a", 0, 0, 0], ["N", "1b", 0.5, 0.5, 0.5]], "relaxed_in": "r²SCAN", "starting_structure": "a calculated one, made by putting other elements into a structure from the Materials Project or the Crystallography Open Database and relaxing it with the learned potential PET-OMat"}, "values": {"sites": {"Y": {"Vzz_1e21_V_per_m2": -15.3, "asymmetry": 0.0, "Vzz_axis": "along ⟨100⟩ (towards a neighbouring N)"}, "In": {"Vzz_1e21_V_per_m2": 0.0}, "N": {"Vzz_1e21_V_per_m2": 0.0}}}, "ground_state": {"method": "r²SCAN", "program": "dft", "energy_above_hull_meV_per_atom": 0, "magnetic_order": "none"}, "notes_on_the_results": {"notes": ["Among the atoms of Y, Vzz lies along 3 different directions."]}, "run_times": {"this_property": ["r²SCAN single point with electric field gradients, 2 runs (5 atoms): 8 s (13×13×13 k-mesh) and 11 s (3,456 k-points) on 4 vCPUs (AMD EPYC)."]}}